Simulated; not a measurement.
{"formula": "Hf2C", "space_group": "Pnma", "property": "orbital make-up of the electronic states", "method": {"name": "r²SCAN, with Löwdin's projections of the states", "program": "our DFT code", "known_error": "In our tests on 61 crystals, our DFT code and VASP agreed within 0.05 eV on a centre and 1 point on a share nine times in ten, but another choice of orbitals often changes a share by 10 to 60% of itself, and typically moves a centre by 0.1 eV, or by 0.3 for an early metal's d and 0.7 for a metal's p."}, "notes": ["Our DFT code projects the states on free atoms' orbitals, made orthogonal by Löwdin's method, and our own script averages over energy, so counts and shares are approximate.", "A shell's centre is the mean energy of the middle 80% of its filled states, over all its element's atoms, and its marks are the means around their 10% and 90% points. Its count includes its share of the bonds, so a formally empty shell has one too.", "Energies are from the Fermi level, and states are counted down to −17 eV. A shell may have gaps between its marks, so its centre is a mean and needn't be a level. Weight in a distant band can pull a mark far out, and the centre too.", "Densities of states are of both spins, and are converged to about 5%, except beside narrow peaks and in dips. Those at the Fermi level are averaged over about 0.1 eV, so beside a steep edge they take in its tail.", "The rest of the states lies in shells that aren't named, such as most elements' outer s, or in no orbital, as between the atoms. Most metals' empty p shells aren't projected on, so their neighbours' counts and shares take in part of that weight.", "These states are calculated without spin–orbit coupling, which would split Hf 5d."], "values": {"filled_shells": {"Hf 5d": {"electrons_per_atom": 2.9, "centre_eV": -2.27, "lower_mark_eV": null, "upper_mark_eV": -0.4}, "C 2p": {"electrons_per_atom": 3.4, "centre_eV": -3.44, "lower_mark_eV": -5.1, "upper_mark_eV": -1.9}}, "states_at_the_fermi_level_per_eV_per_atom": 0.54, "mean_states_per_eV_per_atom_in_ranges_from_the_fermi_level": {"−1.5 to 0 eV": 0.73, "−0.3 to 0 eV": 0.47, "0 to 0.3 eV": 0.56, "0 to 1.5 eV": 0.41}, "shares_at_the_fermi_level_percent": {"Hf 5d": 86, "C 2p": 6, "the rest": 8}, "states_at_the_fermi_level_per_eV_per_atom_of_its_element": {"Hf 5d": 0.7, "C 2p": 0.092}}, "structure": {"cell": {"a": 10.997, "b": 3.344, "c": 5.357}, "sites": [["Hf", "4c", 0.0273, 0.25, 0.242], ["Hf", "4c", 0.2193, 0.25, 0.8181], ["C", "4c", 0.3721, 0.25, 0.5345]], "relaxed_in": "r²SCAN", "starting_structure": "a calculated one from the Alexandria database"}, "ground_state": {"method": "r²SCAN", "program": "our DFT code", "energy_above_hull_meV_per_atom": 57, "magnetic_order": "none"}, "notes_on_the_results": {"notes": ["Part of Hf 5d lies far down, among the s bands, which pull its lower mark down to −7.2 eV, so that isn't given as a value.", "Within 1.5 eV of the Fermi level the density of states, per eV and atom and averaged over about 0.1 eV, is highest (1.22) at −0.85 eV. It stays above half of that from −1.48 to −0.48 eV. Within 1.5 eV of the Fermi level it is lowest (0.29) at +1.05 eV.", "The remaining notes are on the crystal's structure and ground state.", "Another structure of this formula, one built by analogy with a form of Ti₂C, in space group Fd-3m, lies 49 meV per atom below the crystal."]}, "run_times": {"this_property": ["Our DFT code, r²SCAN single point with density of states (12 atoms, 308 k-points, 1,440-point k-mesh for the density of states): 1.8 min on 16 vCPUs (Intel Xeon)."]}}